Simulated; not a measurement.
{"formula": "LaZnAsO", "space_group": "R-3m", "property": "Bader charges", "method": {"name": "r²SCAN, with Bader's analysis of the density", "program": "our DFT code", "known_error": "In our tests on over 100 crystals, our DFT code's and VASP's mean charges of an element differed by 0.01 e in the median, and by about 0.3 e at most, in perchlorates, where our DFT code's match a calculation with all the electrons."}, "notes": ["A Bader charge is not an oxidation state: in a salt it's usually smaller, and in an alloy it also counts how the atoms share the space.", "Our own script averages the atoms' charges, and gives any maximum of the density on a bond between two like atoms of a non-metal or metalloid to those atoms.", "The remaining notes are on the crystal's structure and ground state.", "The gap in r²SCAN is typically 20 to 30% too narrow, by our tests."], "caution": "The crystal's structure or ground state is in some doubt; see the notes after the results.", "values": {"mean_charges_e": {"La": 1.99, "Zn": 0.58, "As": -1.19, "O": -1.38}, "mean_basin_volumes_Å3": {"La": 20.2, "Zn": 14.7, "As": 27.7, "O": 15.4}}, "structure": {"cell": {"a": 4.102, "c": 32.097}, "sites": [["La", "6c", 0, 0, 0.1196], ["Zn", "6c", 0, 0, 0.3044], ["As", "6c", 0, 0, 0.3857], ["O", "6c", 0, 0, 0.1941]], "relaxed_in": "r²SCAN", "starting_structure": "a calculated one from the Alexandria database"}, "ground_state": {"method": "r²SCAN", "program": "our DFT code", "energy_above_hull_meV_per_atom": 27, "magnetic_order": "none"}, "notes_on_the_results": {"notes": ["The remaining notes are on the crystal's structure and ground state.", "The crystal lies 27 meV per atom above another structure of this formula, one from the Materials Project in space group P4/nmm."]}, "run_times": {"this_property": ["Our DFT code, r²SCAN single point with Bader charges (8 atoms, 338 k-points): 15 s on 4 vCPUs (AMD EPYC)."]}}